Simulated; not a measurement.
{"material": "LaSi on ZnTe(110)", "family": "semiconductors under one contact", "design": {"semiconductor": "ZnTe", "face": "(110)", "contact": "LaSi"}, "name": "LaSi on ZnTe(110)", "semiconductor": "ZnTe", "semiconductor_face": "(110)", "contact": "LaSi", "contact_structure": "FeB type", "contact_space_group": "Pnma", "spin": "none, so any magnetic order is left out", "terminating_element": null, "segregated_element": null, "method": "Periodic cells of alternating semiconductor and contact, each with two interfaces and its own orientation of the contact, which takes the strain. The learned potential PET-MAD chose each cell's endings and arrangement. Our DFT code then relaxed all but the semiconductor's middle in r²SCAN (PAW, 480 eV). A barrier joins r²SCAN's Fermi level to the bulk's HSE06 band edges through the electrostatic potential in that middle, with spin–orbit coupling in the valence edge. It and the interface energy are means of the cell's two interfaces. The interface energy is against the bulk semiconductor and the strained contact, whose strain energy is the learned potential's, at the chemical potentials given, which are in the middle of any range that is left free, and against the pure element for any added atoms. That with no reservoir has each cell at the potentials that favour it least, of those that the two crystals allow. A relaxation has settled once its forces are under 0.12 eV/Å and the next step promises under 0.03 eV, or once they are under 0.35 eV/Å and two steps have gained under 0.03 eV.", "check_against_measurements": {"summary": "The calculated electron barriers were compared with 84 published values, for cleanly laid metals and a few silicides on 16 semiconductors, and their difference between two semiconductors under one contact was 0.42 eV off (root mean square), or 0.38 eV without two partly finished cases. Diamond, SiC, GaN and ZnO were then set aside, as their barriers had been 0.6 to 1.2 eV off in separate checks of changing the contact, and on the other eleven it was 0.30 eV off, against 0.58 eV for predicting none, with barriers that were 0.16 eV too low on average, and nearly 0.4 eV on ZnS, ZnTe and CdTe. The difference between two contacts on one III–V crystal was worse than predicting none, and so was that between two nitrides or other such compounds on Si or Ge. On Ge, counting a later comparison, six of the seven contacts that were calculated under 0.35 eV measure 0.49 to 0.60. The ordered alloys, InAs, GaSb, AlSb, AlP, BP, BAs, BeTe, CdSe, the polar faces of CdS, compound contacts on any of these but Si and Ge, hole barriers, interface energies and the effect of changing the face are unchecked.", "properties": {"electron barrier": {"bar": "missed, with an error in a change of 0.42 eV, against a bar of 0.40 and 1.50 for predicting no change, once two partly finished cases are counted", "least_change_taken_as_resolved": "0.45 eV"}}, "failed": {"a barrier's change between two contacts on one III–V crystal": "an error in a change of 0.22 eV, against a bar of 0.40 and 0.17 for predicting no change", "a barrier's change between two nitrides or other such compounds on Si or Ge": "an error in a change of 0.36 eV, against a bar of 0.40 and 0.26 for predicting no change"}}, "notes": ["every interface is clean and at 0 K; the search lets the outer 3 to 4 Å of each crystal mix, which for a reactive metal can take up most or all of the contact, as that may be only 11 Å thick", "the search is short and can miss the lowest arrangement, and the barriers have no image lowering or band bending", "the k-mesh is shifted to leave out the zone's centre, so states at a band's very edge aren't sampled; a negative barrier means that the Fermi level lies in the band, and its size is rough", "VASP supplied the band edges' small steps from the k-mesh to the true extrema, and the spin–orbit shift"], "caution": "Some of these results are doubtful; see the notes after them.", "electron_barrier_eV": 0.54, "hole_barrier_eV": 1.42, "hse06_band_gap_eV": 1.96, "interface_energy_J_per_m2": -1.07, "interface_energy_with_no_reservoir_J_per_m2": -0.15, "values_are": "means over the cells", "cells_without_a_result": 0, "barrier_standard_error_eV": 0.14, "barrier_standard_error_is": "from the 0.14 eV by which such a contact's cells usually scatter", "chemical_potentials_against_the_elements_eV": {"Zn": -0.57, "Te": -0.57, "La": -0.8, "Si": -0.8}, "cells": [{"contact_face": "(010)", "contact_strains_percent": [1.8, 0.7], "area_angstrom2": 52.9, "formula": "La16Si12Te27Zn22", "electron_barrier_eV": 0.54, "hole_barrier_eV": 1.42, "interface_energy_J_per_m2": -1.07, "rough_electron_barriers_at_the_semiconductors_upper_and_lower_faces_from_the_field_in_its_middle_eV": [0.66, 0.42], "k_mesh": [4, 4, 1], "largest_force_eV_per_angstrom": 0.057, "relaxation_settled": true, "thickest_mixed_layer_angstrom": 4.0, "contact_atoms": 28, "contact_atoms_over_3.6_angstrom_from_the_semiconductors": 13, "structure_from_the_learned_potential": {"lattice_angstrom": [[0.0, 6.115, 0.0], [-8.647, 0.0, 0.0], [-0.422, 2.81, 42.105]], "species": ["Si", "Si", "La", "La", "Si", "Si", "La", "Zn", "Te", "La", "Zn", "Te", "La", "Te", "Te", "La", "Te", "Zn", "Zn", "Te", "Te", "Zn", "Te", "Zn", "Te", "Te", "Zn", "Zn", "Te", "Te", "Zn", "Zn", "Te", "Te", "Zn", "Zn", "Te", "Te", "Zn", "Zn", "Te", "Te", "Zn", "Zn", "Te", "Te", "Zn", "Zn", "Zn", "Te", "Zn", "Te", "Zn", "Te", "Zn", "Te", "Te", "Te", "La", "La", "Te", "La", "La", "Si", "Si", "Si", "Si", "La", "La", "Si", "Si", "La", "La", "Si", "Si", "La", "La"], "cartesian_positions_angstrom": [[-5.104, 5.006, -18.645], [-0.713, 0.272, -18.44], [-4.176, 1.836, -18.379], [-7.966, 3.411, -18.353], [-6.91, 0.296, -17.708], [-1.606, 1.778, -16.815], [-2.414, 4.702, -16.272], [-5.295, 5.914, -15.914], [-5.217, 3.108, -15.52], [-7.951, 1.492, -14.971], [-3.245, 1.06, -14.879], [-8.601, 4.624, -14.178], [-5.766, 4.492, -12.705], [-2.804, 2.704, -12.416], [-6.934, 1.431, -11.896], [-1.742, 5.858, -11.879], [-4.337, 4.742, -9.761], [-2.21, 3.102, -9.754], [-6.45, 2.906, -9.727], [-8.578, 4.526, -9.686], [-2.166, 1.516, -7.648], [-8.644, 6.097, -7.538], [-6.488, 1.518, -7.541], [-4.337, 0.022, -7.5], [-4.324, 4.586, -5.405], [0.0, 4.586, -5.405], [-2.162, 3.057, -5.405], [-6.486, 3.057, -5.405], [-2.162, 1.529, -3.243], [-6.486, 1.529, -3.243], [0.0, 0.0, -3.243], [-4.324, 0.0, -3.243], [0.0, 4.586, -1.081], [-4.324, 4.586, -1.081], [-6.486, 3.057, -1.081], [-2.162, 3.057, -1.081], [-6.486, 1.529, 1.081], [-2.162, 1.529, 1.081], [-4.324, 0.0, 1.081], [0.0, 0.0, 1.081], [-4.324, 4.586, 3.243], [0.0, 4.586, 3.243], [-2.162, 3.057, 3.243], [-6.486, 3.057, 3.243], [-2.162, 1.529, 5.405], [-6.486, 1.529, 5.405], [0.0, 0.0, 5.405], [-4.324, 0.0, 5.405], [-6.461, 3.119, 7.478], [-4.291, 4.577, 7.546], [-2.169, 3.013, 7.569], [-0.02, 4.57, 7.627], [-8.644, 0.172, 9.621], [-6.446, 1.605, 9.627], [-4.346, 5.998, 9.713], [-2.238, 1.558, 9.812], [-4.21, 4.397, 12.026], [-8.249, 5.873, 12.32], [-1.187, 3.1, 12.498], [-5.396, 1.339, 12.633], [-2.791, 1.172, 14.332], [-4.148, 4.556, 15.376], [-8.606, 0.22, 15.448], [-5.81, 1.522, 15.68], [-1.132, 3.479, 15.714], [-1.849, 4.731, 17.601], [-6.123, 0.12, 17.569], [-3.11, 1.667, 17.551], [-7.418, 3.239, 17.592], [-5.565, 1.548, 19.541], [-1.3, 3.314, 19.59], [-4.262, 4.711, 19.602], [-8.648, 0.177, 19.62], [-1.787, 4.588, 21.684], [-6.14, 0.247, 21.545], [-3.06, 1.597, 21.622], [-7.427, 3.236, 21.442]]}, "structure_relaxed_in_r2scan": {"lattice_angstrom": [[0.0, 6.115, 0.0], [-8.647, 0.0, 0.0], [-0.471, 2.866, 42.105]], "species": ["Si", "Si", "La", "La", "Si", "Si", "La", "Zn", "Te", "La", "Zn", "Te", "La", "Te", "Te", "La", "Te", "Zn", "Zn", "Te", "Te", "Zn", "Te", "Zn", "Te", "Te", "Zn", "Zn", "Te", "Te", "Zn", "Zn", "Te", "Te", "Zn", "Zn", "Te", "Te", "Zn", "Zn", "Te", "Te", "Zn", "Zn", "Te", "Te", "Zn", "Zn", "Zn", "Te", "Zn", "Te", "Zn", "Te", "Zn", "Te", "Te", "Te", "La", "La", "Te", "La", "La", "Si", "Si", "Si", "Si", "La", "La", "Si", "Si", "La", "La", "Si", "Si", "La", "La"], "cartesian_positions_angstrom": [[-5.086, 4.997, -18.701], [-0.72, 0.264, -18.526], [-4.139, 1.804, -18.425], [-7.987, 3.408, -18.404], [-6.952, 0.252, -17.818], [-1.612, 1.684, -16.786], [-2.363, 4.697, -16.335], [-5.344, 5.785, -16.033], [-5.066, 3.011, -15.544], [-7.834, 1.438, -15.076], [-3.413, 0.843, -14.722], [-8.502, 4.57, -14.245], [-5.567, 4.613, -12.887], [-2.756, 2.674, -12.315], [-6.943, 1.455, -11.932], [-1.624, 5.898, -11.992], [-4.386, 4.738, -9.75], [-2.248, 3.129, -9.705], [-6.486, 2.926, -9.771], [-8.62, 4.53, -9.641], [-2.198, 1.522, -7.608], [-8.666, 6.118, -7.554], [-6.514, 1.543, -7.547], [-4.38, 0.031, -7.524], [-4.324, 4.586, -5.405], [0.0, 4.586, -5.405], [-2.162, 3.057, -5.405], [-6.486, 3.057, -5.405], [-2.162, 1.529, -3.243], [-6.486, 1.529, -3.243], [0.0, 0.0, -3.243], [-4.324, 0.0, -3.243], [0.0, 4.586, -1.081], [-4.324, 4.586, -1.081], [-6.486, 3.057, -1.081], [-2.162, 3.057, -1.081], [-6.486, 1.529, 1.081], [-2.162, 1.529, 1.081], [-4.324, 0.0, 1.081], [0.0, 0.0, 1.081], [-4.324, 4.586, 3.243], [0.0, 4.586, 3.243], [-2.162, 3.057, 3.243], [-6.486, 3.057, 3.243], [-2.162, 1.529, 5.405], [-6.486, 1.529, 5.405], [0.0, 0.0, 5.405], [-4.324, 0.0, 5.405], [-6.442, 3.128, 7.507], [-4.247, 4.563, 7.534], [-2.12, 2.979, 7.629], [0.004, 4.581, 7.625], [-8.589, 0.121, 9.724], [-6.415, 1.58, 9.612], [-4.3, 6.053, 9.673], [-2.156, 1.547, 9.863], [-4.369, 4.391, 11.908], [-7.956, 5.597, 12.329], [-1.453, 3.386, 12.701], [-5.427, 1.432, 12.686], [-2.676, 0.835, 14.057], [-4.318, 4.657, 15.42], [-8.584, 0.243, 15.417], [-5.803, 1.541, 15.658], [-1.254, 3.503, 15.714], [-1.87, 4.822, 17.592], [-6.162, 0.155, 17.57], [-3.141, 1.669, 17.406], [-7.461, 3.299, 17.555], [-5.582, 1.618, 19.494], [-1.359, 3.311, 19.539], [-4.308, 4.716, 19.572], [-8.668, 0.229, 19.613], [-1.816, 4.612, 21.643], [-6.165, 0.256, 21.507], [-3.09, 1.587, 21.553], [-7.478, 3.281, 21.356]]}}], "notes_on_the_results": {"notes": ["in cell 1 the two interfaces together are rich in the semiconductor's anions, as the search could choose among a face's endings and add atoms; a real contact with fewer to draw on could have another barrier", "in its cell the two crystals have mixed, so the interface isn't abrupt: the barrier there is that of the mixed layer found, and not of the contact's own crystal and face, and the interface energy includes the heat of that reaction, as far as this thin cell and short search let it go", "the search could add or remove atoms at the chemical potentials given, as if from a reservoir, and the interface energy includes what that gained; had the two crystals been their only source, with pure elements left over, the same cells would give −0.15 J/m², or less if those elements reacted in turn", "the calculated gap is 0.2 to 0.4 eV narrower than the measured one"]}, "run_times": ["structure search with the learned potential PET-MAD, 3 runs (77 to 157 atoms): 574 to 896 s each on 16 vCPUs (AMD EPYC).", "r²SCAN relaxation in our DFT code (77 atoms): 86 s on 16 vCPUs (AMD EPYC).", "r²SCAN single point in our DFT code (77 atoms): 295 s on 16 vCPUs (AMD EPYC)."]}